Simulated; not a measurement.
{"material": "amorphous SiO₂/largely crystalline HfO₂ with an oxide layer of 50% Dy and 50% Gd", "family": "dipole layers between amorphous silica and largely crystalline hafnia", "design": {"dopant": "Dy", "codopant": "Gd", "share": 50}, "added_cations_1e14_per_cm2": {"Dy": 3.63, "Gd": 3.63}, "method": "Learned potentials made this structure. NEP89 quenched the two films, and PET-MAD relaxed them, and then, with every mass set to 25 u, melted the middle of the stack at 5000 K, held it at 3200 K for 4.5 ps, cooled it to 1400 K in 9 ps and then to 100 K, and relaxed it. r²SCAN in VASP at 420 eV (PAW, Γ point, dipole correction) then relaxed it for up to 12 steps, towards 0.12 eV/Å. Atoms tagged 0 stayed where the potentials put them, and those tagged 2 moved as one body. A threshold shift is the vacuum step of a blank, which is the same stack with a layer of HfO₂, less this stack's. The learned potential is poor for open 4f shells, so it melted Y in place of Dy, and only the DFT relaxation tells the two apart. There Dy is trivalent, with its 4f electrons held in the core, so their levels are left out of the gap. The learned potential is poor for open 4f shells, so it melted Y in place of Gd, and only the DFT relaxation tells the two apart. There Gd is trivalent, with its 4f electrons held in the core, so their levels are left out of the gap. Our DFT code has no PAW file of Eu, Gd or Yb with 4f in the core, so VASP calculated these cells. The undoped ones are our DFT code's.", "check_against_measurements": "This method missed its check: for six elements, differences between mean shifts were 0.32 V off, where 0.25 was allowed and predicting no change gives 0.44. That supports a large change's direction, and not its size. The other quantities are unchecked. Measured with Dy alone, in other stacks: about −0.25 V from a 1 nm cap, of which an unknown share reached the interface (Van Elshocht et al., Journal of Vacuum Science and Technology B 27, 209, 2009). Measured with Gd alone, in other stacks: about −0.35 V from a cap of unknown dose, though +0.11 V without the gate's silicon overlayer (Caraveo-Frescas et al., Applied Physics Letters, 2012).", "limits": "There is no silicon channel, gate metal or fixed charge, and the layer was put at the interface by hand. The potentials have no explicit long-range electrostatics. PET-MAD's energies favour large dipoles more than r²SCAN's do, so it probably exaggerates differences between layers. The slab's free faces can set its gap. The melt's height is fixed by an assumed volume for each oxide, which the added thickness mostly repeats.", "note": "This is one small glass. Its step scatters from glass to glass by 0.6 to 1.2 V, depending on the layer, so only the mean of many is a prediction. A state's shares are of its weight inside VASP's PAW spheres, and another division would give other shares.", "caution": "Some of these results are doubtful; see the notes after them.", "zero_of_the_shifts": "The blank only adds HfO₂ to HfO₂, which should shift nothing, yet its vacuum step lies 0.26 ± 0.05 V from that of the stack with no layer, for an unknown cause. So the zero of these shifts is unsure by about that much, and those from the blank were mostly more negative than the measured ones.", "threshold_shift_of_all_cells_V": {"mean": -0.397, "standard_error": 0.07, "cells": 128, "mean_from_the_stack_with_no_layer": -0.133}, "r2SCAN": {"vacuum_step_hafnia_less_silica_eV": -1.355, "slab_gap_eV": 4.206, "highest_filled_state_shares": {"Si": 0.0, "O": 0.9, "Hf": 0.04, "Gd": 0.0, "Dy": 0.05}, "lowest_empty_state_shares": {"Si": 0.0, "O": 0.15, "Hf": 0.85, "Gd": 0.0, "Dy": 0.0}, "threshold_shift_V": -0.428, "largest_force_left_eV_per_angstrom": 0.072, "dopants": {"Dy": {"effective_coordination_number": 5.57, "oxygen_bond_angstrom": 2.265, "share_of_its_oxygens_on_Si": 0.48, "share_of_its_oxygens_on_Hf": 0.57}, "Gd": {"effective_coordination_number": 5.37, "oxygen_bond_angstrom": 2.311, "share_of_its_oxygens_on_Si": 0.45, "share_of_its_oxygens_on_Hf": 0.5}}, "Si_O_Si_bridges": 41, "oxygens_on_one_Si": 14, "O_O_bonds": 0}, "structure_from_the_learned_potentials": {"cell_angstrom": [10.5, 10.5, 29.0], "elements": "Si Si Si O O Si O Si O O O O O Si O Si O Si O O O Si O O Si O O O O O Si Si Si O Si Si O Si O O O O Si O Si O O O O O Si Si O O O Si Si O O O Si O O Si O O O O O O O O O O Hf O Hf Hf Hf O O Hf O O O O O O Hf Hf O Hf Hf O O Hf Hf O O Hf Hf Hf O O O Hf O Hf O Hf Hf O O O O O Hf O O Hf O O O O O O O O O O Hf O O O O O Hf O O Hf O O O Hf O O Gd O O O Dy O O Gd Dy O O Gd Dy O O Dy Gd O", "tags": "01111111100001010101110111110010001100111110011111000000000100001001011121112222112112211221212212122121211122121112112211112121121122212122222111111111111111111111", "positions_angstrom": [[6.223, 4.49, 6.587], [5.455, 4.459, 9.449], [9.15, 2.215, 10.869], [1.256, 3.252, 12.966], [10.378, 7.854, 10.998], [2.511, 5.425, 9.884], [1.169, 4.852, 9.199], [0.754, 1.691, 12.909], [10.464, 1.403, 11.489], [4.187, 0.811, 5.936], [7.568, 8.087, 6.038], [6.368, 3.982, 8.115], [7.666, 4.291, 5.839], [4.454, 3.873, 15.073], [9.73, 7.758, 7.519], [5.201, 9.819, 11.231], [4.166, 2.169, 8.131], [9.081, 7.62, 12.015], [9.373, 4.705, 7.774], [8.177, 2.433, 12.127], [10.121, 1.413, 14.03], [6.216, 7.536, 16.693], [4.89, 8.663, 6.392], [1.906, 5.549, 13.957], [2.734, 9.672, 12.854], [6.152, 5.807, 10.084], [7.792, 7.596, 10.963], [6.806, 10.296, 10.973], [3.679, 10.112, 8.23], [10.27, 10.38, 7.247], [7.45, 0.112, 9.425], [9.988, 9.17, 8.261], [6.169, 7.696, 6.847], [6.127, 0.39, 8.412], [6.464, 7.378, 10.038], [2.422, 4.431, 12.931], [9.416, 6.224, 5.49], [9.2, 7.764, 5.984], [9.665, 3.555, 10.16], [2.618, 4.875, 11.411], [2.5, 8.924, 14.248], [2.071, 9.176, 11.455], [1.3, 8.276, 10.327], [8.571, 9.499, 8.938], [10.389, 3.931, 8.786], [5.254, 8.293, 10.692], [8.381, 1.404, 9.695], [5.517, 3.344, 10.587], [2.285, 7.036, 9.965], [4.367, 9.797, 12.618], [9.216, 4.729, 6.143], [3.746, 9.859, 6.61], [6.428, 7.874, 8.471], [5.076, 3.48, 5.982], [2.205, 9.547, 6.069], [0.645, 10.102, 5.914], [0.906, 2.618, 6.244], [0.977, 9.071, 8.881], [0.717, 1.18, 5.442], [3.891, 4.976, 9.129], [3.995, 2.358, 6.51], [5.842, 6.102, 6.549], [2.51, 2.918, 6.118], [4.596, 0.791, 8.893], [4.424, 0.552, 10.468], [0.59, 2.769, 7.864], [10.373, 3.712, 5.567], [2.074, 0.72, 13.141], [10.183, 8.895, 5.218], [8.963, 8.856, 13.123], [7.897, 8.602, 19.895], [4.032, 2.41, 15.584], [9.698, 4.656, 21.959], [0.9, 8.503, 19.766], [9.894, 1.98, 16.169], [6.009, 3.503, 17.805], [0.949, 0.521, 22.252], [6.198, 8.429, 23.349], [2.694, 3.182, 23.352], [6.198, 9.903, 21.96], [4.476, 5.994, 19.961], [9.718, 2.218, 19.688], [6.197, 1.93, 21.767], [6.256, 1.217, 13.696], [2.667, 8.832, 17.956], [4.446, 1.886, 23.724], [0.948, 1.891, 23.724], [4.427, 0.795, 20.02], [6.196, 2.276, 19.607], [9.697, 3.184, 23.352], [2.699, 9.906, 21.966], [9.63, 7.354, 19.616], [6.194, 3.181, 23.351], [9.819, 5.986, 18.156], [0.948, 7.139, 23.725], [9.701, 8.433, 23.353], [4.382, 10.055, 18.3], [2.698, 1.933, 21.766], [4.484, 8.524, 19.747], [4.447, 0.519, 22.251], [4.445, 5.767, 22.245], [7.959, 10.073, 18.516], [6.201, 7.179, 21.762], [0.649, 10.193, 16.324], [7.943, 1.886, 23.723], [0.916, 10.0, 18.35], [6.288, 8.756, 17.894], [2.706, 2.188, 19.655], [7.948, 7.136, 23.718], [0.947, 5.772, 22.249], [6.224, 7.355, 19.68], [0.944, 4.333, 23.778], [2.57, 6.161, 18.01], [7.661, 7.508, 16.005], [0.958, 3.338, 20.044], [4.446, 4.327, 23.773], [0.976, 4.751, 18.566], [0.986, 6.032, 20.141], [9.704, 1.935, 21.768], [2.698, 8.431, 23.351], [9.562, 8.81, 17.99], [4.47, 3.335, 19.83], [0.914, 0.775, 20.053], [7.992, 0.785, 20.138], [7.946, 4.328, 23.774], [7.888, 6.078, 20.053], [9.7, 9.906, 21.965], [9.597, 0.892, 18.106], [0.376, 6.952, 15.605], [6.197, 4.653, 21.959], [2.693, 7.457, 19.586], [7.961, 3.291, 19.59], [4.449, 7.134, 23.718], [2.696, 7.182, 21.765], [9.708, 7.185, 21.766], [2.626, 0.834, 18.099], [7.946, 5.768, 22.247], [4.833, 7.612, 15.942], [2.694, 4.655, 21.963], [7.947, 0.517, 22.252], [4.45, 9.576, 23.776], [7.946, 9.578, 23.777], [0.95, 9.581, 23.782], [4.373, 4.735, 18.236], [10.024, 3.373, 17.967], [3.968, 5.026, 16.08], [2.722, 7.064, 15.656], [9.26, 6.256, 12.858], [6.318, 0.826, 18.155], [8.964, 3.745, 15.699], [2.564, 0.735, 15.68], [6.044, 3.767, 14.78], [2.659, 3.627, 18.169], [6.06, 1.514, 15.893], [6.109, 3.072, 12.64], [3.895, 3.952, 13.475], [1.208, 2.428, 15.876], [10.209, 5.252, 14.465], [8.199, 0.434, 13.376], [4.554, 10.486, 16.367], [8.239, 0.44, 15.694], [8.061, 4.646, 17.777], [9.57, 8.629, 15.651], [6.149, 6.249, 17.836]]}, "structure_after_r2SCAN": {"cell_angstrom": [10.5, 10.5, 29.0], "elements": "Si Si Si O O Si O Si O O O O O Si O Si O Si O O O Si O O Si O O O O O Si Si Si O Si Si O Si O O O O Si O Si O O O O O Si Si O O O Si Si O O O Si O O Si O O O O O O O O O O Hf O Hf Hf Hf O O Hf O O O O O O Hf Hf O Hf Hf O O Hf Hf O O Hf Hf Hf O O O Hf O Hf O Hf Hf O O O O O Hf O O Hf O O O O O O O O O O Hf O O O O O Hf O O Hf O O O Hf O O Gd O O O Dy O O Gd Dy O O Gd Dy O O Dy Gd O", "tags": "01111111100001010101110111110010001100111110011111000000000100001001011121112222112112211221212212122121211122121112112211112121121122212122222111111111111111111111", "positions_angstrom": [[6.223, 4.49, 6.587], [5.396, 4.426, 9.384], [9.161, 2.155, 10.731], [1.19, 3.115, 12.684], [10.429, 7.625, 10.856], [2.533, 5.394, 9.706], [1.141, 4.901, 9.089], [0.724, 1.539, 12.661], [10.461, 1.257, 11.224], [4.187, 0.811, 5.936], [7.568, 8.087, 6.038], [6.368, 3.982, 8.115], [7.666, 4.291, 5.839], [4.359, 3.637, 14.792], [9.73, 7.758, 7.519], [5.234, 9.808, 11.238], [4.166, 2.169, 8.131], [9.116, 7.414, 11.841], [9.373, 4.705, 7.774], [8.211, 2.334, 12.007], [10.065, 1.187, 13.729], [6.137, 7.202, 16.277], [4.89, 8.663, 6.392], [1.884, 5.368, 13.697], [2.7, 9.56, 12.721], [6.024, 5.776, 10.071], [7.824, 7.456, 10.826], [6.856, 10.264, 10.929], [3.679, 10.112, 8.23], [10.27, 10.38, 7.247], [7.45, 0.109, 9.372], [9.988, 9.17, 8.261], [6.169, 7.696, 6.847], [6.127, 0.39, 8.412], [6.436, 7.321, 10.006], [2.4, 4.261, 12.669], [9.416, 6.224, 5.49], [9.2, 7.764, 5.984], [9.693, 3.555, 10.165], [2.645, 4.765, 11.188], [2.354, 8.824, 14.091], [2.068, 9.065, 11.335], [1.326, 8.164, 10.219], [8.571, 9.499, 8.938], [10.389, 3.931, 8.786], [5.302, 8.28, 10.71], [8.341, 1.446, 9.537], [5.427, 3.272, 10.472], [2.379, 7.004, 9.808], [4.326, 9.703, 12.575], [9.216, 4.729, 6.143], [3.746, 9.859, 6.61], [6.428, 7.874, 8.471], [5.076, 3.48, 5.982], [2.205, 9.547, 6.069], [0.645, 10.102, 5.914], [0.906, 2.618, 6.244], [0.977, 9.071, 8.881], [0.717, 1.18, 5.442], [3.877, 4.928, 8.92], [3.995, 2.358, 6.51], [5.842, 6.102, 6.549], [2.51, 2.918, 6.118], [4.596, 0.791, 8.893], [4.466, 0.542, 10.473], [0.59, 2.769, 7.864], [10.373, 3.712, 5.567], [2.058, 0.62, 12.927], [10.183, 8.895, 5.218], [8.995, 8.666, 12.916], [7.762, 8.279, 19.467], [3.921, 2.179, 15.287], [9.552, 4.339, 21.515], [0.771, 8.18, 19.344], [9.792, 1.663, 15.843], [5.853, 3.165, 17.436], [0.803, 0.204, 21.808], [6.052, 8.112, 22.905], [2.548, 2.865, 22.907], [6.052, 9.586, 21.516], [4.345, 5.678, 19.563], [9.571, 1.912, 19.28], [6.052, 1.613, 21.322], [6.198, 1.033, 13.356], [2.52, 8.511, 17.515], [4.3, 1.569, 23.28], [0.802, 1.574, 23.28], [4.282, 0.472, 19.603], [6.057, 1.951, 19.202], [9.552, 2.867, 22.907], [2.553, 9.589, 21.522], [9.494, 7.032, 19.186], [6.049, 2.864, 22.907], [9.673, 5.644, 17.765], [0.802, 6.822, 23.281], [9.555, 8.116, 22.909], [4.252, 9.739, 17.888], [2.552, 1.616, 21.322], [4.355, 8.191, 19.282], [4.302, 0.202, 21.807], [4.3, 5.45, 21.8], [7.832, 9.753, 18.105], [6.055, 6.862, 21.318], [0.482, 10.037, 15.972], [7.798, 1.569, 23.278], [0.774, 9.697, 17.964], [6.19, 8.433, 17.459], [2.569, 1.883, 19.251], [7.803, 6.819, 23.274], [0.801, 5.455, 21.804], [6.103, 7.038, 19.253], [0.798, 4.016, 23.334], [2.434, 5.843, 17.645], [7.602, 7.122, 15.634], [0.816, 3.022, 19.636], [4.3, 4.01, 23.328], [0.838, 4.426, 18.163], [0.844, 5.718, 19.718], [9.558, 1.618, 21.324], [2.553, 8.114, 22.907], [9.453, 8.506, 17.606], [4.33, 3.004, 19.449], [0.77, 0.459, 19.637], [7.852, 0.465, 19.724], [7.8, 4.011, 23.33], [7.746, 5.766, 19.63], [9.554, 9.588, 21.52], [9.45, 0.579, 17.738], [0.292, 6.604, 15.351], [6.051, 4.336, 21.515], [2.55, 7.148, 19.172], [7.82, 2.962, 19.149], [4.303, 6.817, 23.274], [2.551, 6.866, 21.32], [9.562, 6.868, 21.321], [2.488, 0.516, 17.719], [7.801, 5.451, 21.803], [4.799, 7.327, 15.458], [2.549, 4.338, 21.519], [7.802, 0.2, 21.807], [4.304, 9.259, 23.332], [7.8, 9.26, 23.333], [0.804, 9.264, 23.337], [4.237, 4.414, 17.882], [9.899, 3.05, 17.578], [3.861, 4.776, 15.798], [2.634, 6.844, 15.388], [9.235, 6.046, 12.683], [6.181, 0.478, 17.792], [8.762, 3.373, 15.366], [2.437, 0.554, 15.392], [5.961, 3.569, 14.566], [2.529, 3.318, 17.797], [5.971, 1.268, 15.579], [6.14, 2.953, 12.45], [3.842, 3.716, 13.201], [1.06, 2.3, 15.498], [10.185, 4.866, 14.205], [8.153, 0.23, 13.096], [4.42, 10.22, 15.994], [8.137, 0.16, 15.356], [7.913, 4.309, 17.34], [9.489, 8.299, 15.242], [6.006, 5.932, 17.433]]}, "notes_on_the_results": {"known_limit": "Where our DFT code holds a lanthanide's 4f shell in the core, it uses pslibrary's PAW files with an added f projector. That projector was set by agreement with VASP, so a repeat in VASP isn't wholly independent. "}, "run_times": ["melt and quench of 2 cells with the learned potential PET-MAD, 64 runs (164 atoms): 2,118 to 5,476 s each on 4 vCPUs (AMD EPYC, Intel Xeon).", "r²SCAN relaxation in VASP, 128 runs (164 atoms): 1,031 to 5,583 s each on 16 vCPUs (AMD EPYC, Intel Xeon).", "HSE06 single point in VASP, 4 runs (164 atoms): 1,487 to 2,239 s each on 16 vCPUs (AMD EPYC)."]}